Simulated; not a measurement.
{"formula": "Nb8In", "space_group": "I4/mmm", "property": "plasma frequency and Fermi velocity", "method": {"name": "r²SCAN", "program": "The DFT code and BoltzTraP2 26.3.1", "known_error": "In our tests on 28 metals, its plasma frequencies missed the measured ones by 13% in the median and were mostly too high, most of all in the magnets Fe and FeSn, at 1.7 and 2.6 times the measured."}, "notes": ["BoltzTraP2 interpolated the bands from 828 irreducible k-points. The sums over the Fermi surface are at 300 K, without spin–orbit coupling. The plasma frequency is Drude's, unscreened. All electrons are taken to have one mean free path λ, which isn't calculated. Correlations that make electrons heavier are left out."], "values": {"plasma_frequency_eV": 4.42, "rms_fermi_velocity_1e5_m_per_s": 3.75, "resistivity_times_mean_free_path_1e-16_ohm_m2": 10.1, "lowest_plasma_frequency_eV": 3.4, "highest_plasma_frequency_eV": 5.95, "resistivity_times_mean_free_path_along_best_axis_1e-16_ohm_m2": 5.91, "resistivity_times_mean_free_path_along_worst_axis_1e-16_ohm_m2": 15.5}, "structure": {"cell": {"a": 9.907, "c": 3.383}, "sites": [["Nb", "8h", 0.329, 0.329, 0], ["Nb", "8i", 0.3344, 0, 0], ["In", "2a", 0, 0, 0]], "relaxed_in": "r²SCAN", "starting_structure": "a calculated one from the Alexandria database"}, "ground_state": {"method": "r²SCAN", "program": "dft", "energy_above_hull_meV_per_atom": 27, "magnetic_order": "none"}, "notes_on_the_results": {"notes": ["The plasma frequency is 3.40 eV in the ab plane and 5.95 along c, with a root mean square of 4.42.", "The resistivity times λ is 15.5 × 10⁻¹⁶ Ω m² in the ab plane and 5.91 along c, with a harmonic mean of 10.1."]}, "run_times": {"this_property": ["r²SCAN single point with band energies (9 atoms, 375 k-points, bands at 78 k-points): 16 s on 4 vCPUs (AMD EPYC).", "r²SCAN single point with band energies, 6 runs (9 atoms, 375 k-points): from 8 s (bands at 134 k-points) to 16 s (bands at 828 k-points) on 16 vCPUs (AMD EPYC), summing to 58 s.", "BoltzTraP2, band interpolation and Boltzmann transport, 4 runs (9 atoms, 10 bands): from 3 s (78 irreducible k-points) to 6 s (828 irreducible k-points) on 4 vCPUs (AMD EPYC), summing to 17 s.", "Together these used 18 vCPU-minutes."]}}